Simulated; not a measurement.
{"formula": "Fe2Ni21B6", "space_group": "Fm-3m", "property": "magnetocrystalline anisotropy and orbital moments", "method": {"name": "r²SCAN with spin–orbit coupling, by second variation with a local stand-in for r²SCAN's exchange–correlation kernel in the spins' response", "program": "dft", "known_error": "We haven't tested its orbital moments against measurements."}, "notes": ["Orbital moments are means over a site's atoms, within atomic spheres, in second variation, and positive where parallel to the atom's spin.", "The finest k-mesh has 125 points, with 155 empty bands and a smearing of 0.1 eV.", "An element's sites are numbered as they come in the structure.", "The remaining notes are on the crystal's structure and ground state.", "r²SCAN puts the magnetic metals Cr, Fe and Co too low in energy beside many of their compounds, so one that has been made can seem unstable, most of all where that element is among its competing phases.", "r²SCAN can give a metal moments that are too large, or that the real one lacks, and can choose the wrong order."], "structure": {"cell": {"a": 10.355}, "sites": [["Fe", "8c", 0.25, 0.25, 0.25], ["Ni", "4a", 0, 0, 0], ["Ni", "32f", 0.382, 0.382, 0.382], ["Ni", "48h", 0, 0.1693, 0.1693], ["B", "24e", 0.2722, 0, 0]], "relaxed_in": "r²SCAN", "starting_structure": "a calculated one from the Alexandria database"}, "values": {"anisotropy_constant_MJ_per_m3": null, "spin_magnetisation_T": 0.47, "orbital_moments_μB": {"spins along a": {"Fe": 0.05, "Ni1": 0.049, "Ni2": 0.012, "Ni3": 0.013}}}, "ground_state": {"method": "r²SCAN", "program": "dft", "energy_above_hull_meV_per_atom": 8, "magnetic_order": "ferromagnetic"}, "notes_on_the_results": {"notes": ["Spin–orbit coupling is added to the collinear state by second variation. In r²SCAN the spin moments within atomic spheres are Fe 3.39, Ni1 0.61, Ni2 0.27, Ni3 0.19 μB.", "The crystal and its order are cubic, so to second order in the coupling no direction is favoured. The fourth-order constant that is left isn't calculated. In a metal it is usually some hundredths of a MJ/m³, but can be much more where an atom has a large orbital moment."]}, "run_times": {"this_property": ["r²SCAN single point with force-theorem magnetic anisotropy (29 atoms, 5×5×5 k-mesh, spin-polarised): 31 s on 16 vCPUs (AMD EPYC)."]}}